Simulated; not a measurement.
{"conductor": "Ir (fcc)", "boundary": "Σ5 (310)[001] symmetric tilt boundary", "disorientation_deg": 36.9, "guest": "B", "series": ["The resistance that guests add to the Σ5 (310)[001] symmetric tilt boundary of Ir (fcc)", "The resistance that B adds to conductors' grain boundaries"], "method": "Landauer transmission at zero bias between two semi-infinite perfect crystals, from plane-wave PAW DFT in our DFT code, in r²SCAN, PBEsol, LAK (the meta-GGA of Lebeda, Aschebrock and Kümmel) and PBEsol+SOC (with spin–orbit coupling), all on one structure. The junction's potential comes from a slab of 83 atoms, with about 15 Å or more of each crystal, k-points that span 38 Å or more, a Gaussian smearing of 0.1 eV and no search for lower electronic states. Each crystal's potential comes from a bulk run of its own. The plane waves fade out smoothly around 570 eV in r²SCAN, 330 eV in PBEsol, 570 eV in LAK and 330 eV in PBEsol+SOC. The conductance per area, G, is averaged over the electrons' energies at 300 K, with the atoms at rest, and is summed over 820 inequivalent k-points in r²SCAN, which the program refined. With G₁ and G₂ the perfect crystals' ballistic conductances, the specific resistance is 1/G − (1/G₁ + 1/G₂)/2, a formula that takes the arriving electrons' directions to be randomised. 1 fΩ m² is 10⁻¹⁵ Ω m². Those sizes and methods are of the cell with 4.28 guests per nm². The clean boundary has the same cutoffs, in its own repeat.", "structure_found_by": "The clean boundary is flat, ordered and at 0 K. 1,660 trials on interatomic potentials, ranked by the learned potential PET-MAD, proposed its forms. r²SCAN relaxed the best in a periodic bicrystal, whose boundaries are about 14 Å apart, and this is the lowest that ended soundly, or the simplest that ties with it. It was then set between two perfect crystals at r²SCAN's lattice, which were held at the offset of that bicrystal's grains, and r²SCAN relaxed the 20 Å between them again, in a slab with about 7 Å or more of each. At 1.07 guests per nm², a learned potential proposed the guest's sites, r²SCAN relaxed 6 of them, and the lowest sound one was taken. Each denser cell starts from that site in a smaller repeat, with no new search, so it needn't be the lowest form at its coverage, and whether it would form wasn't calculated. Every cell was relaxed as a bicrystal with guests at one of its two boundaries, whose grains could part and slide, and then between perfect crystals as the clean one was. The guests are an ordered array, and not a random one. The dilute guest had no moment over 0.1 μB, so no cell has spin.", "tests": "On 15 ordered grain boundaries in 11 conductors, 25 Å of each crystal in the slab changed the resistance by at most 0.5%. Relaxing a region about 10 Å thicker around each of those boundaries changed its resistance by at most 2%. As a second code, SIESTA with TBtrans repeated 200 of our smaller ordered boundaries in PBEsol, on the same structures and by the same formula. Of those, 95 had a guest, and 183 were drawn at random. It gave no result on 2 more. Our DFT code's whole resistance differed from SIESTA's by a median 1.3%, and by at most 20%. In seven null tests, in which the guest was the host's own atom in a shaken supercell, the resistance came within 1.5% of the clean boundary's, and our margin for a real change is twice that. Without the refined run, what the guests add in the main method moved by a median 0.2% of the clean boundary's resistance, and by at most 3%, in 51 cells of 19 cases. A null test at copper's coherent twin was then 3.6% off, so without that run the margin is 7% at a boundary that reflects under a tenth.", "lab_check": "We found no usable measurement of what a known amount of an impurity adds to a boundary's resistance. On elemental metals' clean boundaries this method missed its lab check, as in earlier studies, since real polycrystals resisted up to several times as much.", "the_dilute_site": {"about": "In r²SCAN, PBEsol and RPBE, on r²SCAN's structures, scaled to each method's lattice, at a fixed length and at 0 K. A negative energy favours the boundary over the guest's lowest site in the bulk. In 20 tests, twice the area moved such an energy by about 0.04 eV on average (3 to 6% of the mean size), and by 0.2 eV at most. The lab check above isn't of these energies.", "sort": "an added atom", "distance_from_the_boundary's_plane_A": 0.75, "segregation_energy_eV": {"r²SCAN": -1.77, "PBEsol": -1.95, "RPBE": -1.6}}, "by_coverage": [{"guests_per_nm2": 1.07, "guests'_spacing_along_their_rows_and_between_those_A": [9.8, 9.5], "doubts": ["Some of these results are doubtful; see the notes after them."], "results": {"r²SCAN": {"specific_resistance_fOhm_m2": 0.788, "conductance_per_fOhm_m2": 0.7832, "perfect_crystal's_ballistic_conductance_per_fOhm_m2": 2.04, "percent_of_channels_reflected": 61.7, "program's_estimate_of_the_k_sum's_error_in_the_conductance_percent": 0.9}, "PBEsol": {"specific_resistance_fOhm_m2": 0.782, "conductance_per_fOhm_m2": 0.7885, "perfect_crystal's_ballistic_conductance_per_fOhm_m2": 2.06, "percent_of_channels_reflected": 61.7, "program's_estimate_of_the_k_sum's_error_in_the_conductance_percent": 0.9}, "LAK": {"specific_resistance_fOhm_m2": 0.819, "conductance_per_fOhm_m2": 0.7604, "perfect_crystal's_ballistic_conductance_per_fOhm_m2": 2.01, "percent_of_channels_reflected": 62.2, "program's_estimate_of_the_k_sum's_error_in_the_conductance_percent": 0.9}, "PBEsol+SOC": {"specific_resistance_fOhm_m2": 0.819, "conductance_per_fOhm_m2": 0.751, "perfect_crystal's_ballistic_conductance_per_fOhm_m2": 1.95, "percent_of_channels_reflected": 61.5, "program's_estimate_of_the_k_sum's_error_in_the_conductance_percent": 0.8}}, "clean_boundary's_specific_resistance_fOhm_m2": {"r²SCAN": 0.789, "PBEsol": 0.784, "LAK": 0.82, "PBEsol+SOC": 0.826}, "added_resistance_fOhm_m2": {"r²SCAN": -0.001, "PBEsol": -0.002, "LAK": -0.001, "PBEsol+SOC": -0.006}, "added_as_percent_of_the_clean": {"r²SCAN": 0, "PBEsol": 0, "LAK": 0, "PBEsol+SOC": -1}, "agreement": "The change is within our margin of 3% in every method.", "in_r²SCAN": {"guest's_neighbours_within_1.25_times_its_shortest_bonds_A": {"Ir": [2.07, 2.13, 2.22, 2.24, 2.24, 2.56, 2.56]}, "widening_over_the_clean_boundary_A": 0.04, "grains'_slide_from_the_start_A": 0.02, "largest_change_in_a_distance_under_3.5_A_from_the_start_A": 0.02, "guest's_Bader_charge_e": 0.38}, "notes_on_the_results": {"doubts": ["In r²SCAN and PBEsol and LAK and PBEsol+SOC this cell or the clean one lacks the second, refined self-consistent run, so their difference is less sure.", "In the transmission's longer slab r²SCAN leaves a force of 0.11 eV/Å on a relaxed atom."]}}, {"guests_per_nm2": 4.28, "guests'_spacing_along_their_rows_and_between_those_A": [3.8, 6.1], "doubts": ["Some of these results are doubtful; see the notes after them."], "results": {"r²SCAN": {"specific_resistance_fOhm_m2": 0.762, "conductance_per_fOhm_m2": 0.799, "perfect_crystal's_ballistic_conductance_per_fOhm_m2": 2.04, "percent_of_channels_reflected": 60.9, "program's_estimate_of_the_k_sum's_error_in_the_conductance_percent": 0.9}, "PBEsol": {"specific_resistance_fOhm_m2": 0.752, "conductance_per_fOhm_m2": 0.8078, "perfect_crystal's_ballistic_conductance_per_fOhm_m2": 2.06, "percent_of_channels_reflected": 60.7, "program's_estimate_of_the_k_sum's_error_in_the_conductance_percent": 0.8}, "LAK": {"specific_resistance_fOhm_m2": 0.792, "conductance_per_fOhm_m2": 0.776, "perfect_crystal's_ballistic_conductance_per_fOhm_m2": 2.02, "percent_of_channels_reflected": 61.5, "program's_estimate_of_the_k_sum's_error_in_the_conductance_percent": 0.8}, "PBEsol+SOC": {"specific_resistance_fOhm_m2": 0.803, "conductance_per_fOhm_m2": 0.7602, "perfect_crystal's_ballistic_conductance_per_fOhm_m2": 1.95, "percent_of_channels_reflected": 61.0, "program's_estimate_of_the_k_sum's_error_in_the_conductance_percent": 1.0}}, "clean_boundary's_specific_resistance_fOhm_m2": {"r²SCAN": 0.789, "PBEsol": 0.784, "LAK": 0.82, "PBEsol+SOC": 0.826}, "added_resistance_fOhm_m2": {"r²SCAN": -0.027, "PBEsol": -0.032, "LAK": -0.027, "PBEsol+SOC": -0.023}, "added_as_percent_of_the_clean": {"r²SCAN": -3, "PBEsol": -4, "LAK": -3, "PBEsol+SOC": -3}, "agreement": "The change is within our margin of 3% in some of the methods.", "in_r²SCAN": {"guest's_neighbours_within_1.25_times_its_shortest_bonds_A": {"Ir": [2.07, 2.13, 2.23, 2.23, 2.23, 2.59, 2.59]}, "widening_over_the_clean_boundary_A": 0.16, "grains'_slide_from_the_start_A": 0.02, "largest_change_in_a_distance_under_3.5_A_from_the_start_A": 0.13, "guest's_Bader_charge_e": 0.41}, "notes_on_the_results": {"doubts": ["In r²SCAN and PBEsol and LAK and PBEsol+SOC this cell or the clean one lacks the second, refined self-consistent run, so their difference is less sure.", "In the transmission's longer slab r²SCAN leaves a force of 0.10 eV/Å on a relaxed atom."]}}], "the_boundary": {"about": "In r²SCAN, for the clean boundary in the periodic bicrystal. A bond joins atoms within 3.28 Å. An atom is disturbed if its neighbours lie, as a root mean square, over a tenth of the shortest bond from their places in either grain.", "lattice_constants_A": [3.845, 3.845, 3.845], "energy_J_m2": 1.66, "excess_volume_A3_per_A2": 0.41, "repeat's_area_A2": 23.4, "the_boundary's_plane_is": "a glide plane", "disturbed_atoms_per_nm2": 34.2, "net_bonds_missing_per_nm2": 25.7, "shortest_distances_A": {"bicrystal": {"Ir–Ir": 2.5}, "bulk": {"Ir–Ir": 2.72}}}, "structure_at_4.28_guests_per_nm2": {"guest's_place_among_the_atoms_between_counted_from_0": 15, "repeat_in_the_plane_A": [[3.845, 0.0, 0.0], [0.0, 6.0794, 0.0]], "lower_crystal": {"fills_the_heights_below_A": 3.85, "vectors_A": [[-3.845, 0.0, 0.0], [0.0, -6.0794, 0.0], [1.9225, -1.8238, 0.6079]], "atoms_A": [["Ir", 2.882, 2.455, 6.586]]}, "atoms_between_A": [["Ir", 2.882, 3.667, 4.167], ["Ir", 0.96, 1.848, 4.75], ["Ir", 2.882, 0.025, 5.372], ["Ir", 0.96, 4.282, 5.975], ["Ir", 2.882, 2.448, 6.595], ["Ir", 0.96, 0.633, 7.186], ["Ir", 2.882, 4.881, 7.806], ["Ir", 0.96, 3.062, 8.421], ["Ir", 2.883, 1.248, 9.014], ["Ir", 0.96, 5.505, 9.612], ["Ir", 2.883, 3.659, 10.192], ["Ir", 0.96, 1.825, 10.88], ["Ir", 2.883, 0.011, 11.471], ["Ir", 0.96, 4.298, 12.026], ["Ir", 2.883, 2.485, 12.736], ["B", 2.883, 4.586, 13.116], ["Ir", 0.96, 0.624, 13.271], ["Ir", 0.961, 3.547, 14.504], ["Ir", 2.883, 5.509, 14.971], ["Ir", 0.961, 1.229, 15.741], ["Ir", 2.883, 3.07, 16.27], ["Ir", 0.961, 4.891, 16.846], ["Ir", 2.883, 0.676, 17.498], ["Ir", 0.961, 2.472, 18.114], ["Ir", 2.883, 4.296, 18.693], ["Ir", 0.961, 0.04, 19.29], ["Ir", 2.883, 1.865, 19.933], ["Ir", 0.961, 3.698, 20.533], ["Ir", 2.883, 5.506, 21.124], ["Ir", 0.961, 1.256, 21.746], ["Ir", 2.883, 3.079, 22.344], ["Ir", 0.961, 4.907, 22.965], ["Ir", 2.883, 0.647, 23.558]], "upper_crystal": {"fills_the_heights_above_A": 23.869, "vectors_A": [[3.845, 0.0, 0.0], [0.0, 6.0794, 0.0], [-1.9225, 1.8238, 0.6079]], "atoms_A": [["Ir", 2.884, 5.514, 21.133]]}}, "run_times": ["r²SCAN relaxation between two leads, in our DFT code (56 atoms): 14 s on one H200.", "r²SCAN relaxation of a bicrystal and its third vector, in our DFT code, 2 runs (176 to 177 atoms): 140 to 907 s each on 32 vCPUs (AMD EPYC 9755, Intel Xeon).", "r²SCAN relaxation between two leads, in our DFT code, 2 runs (57 to 225 atoms): 247 to 2,331 s each on 32 vCPUs (Intel Xeon).", "r²SCAN transmission in our DFT code (329 atoms): 746 s on one H100.", "PBEsol transmission in our DFT code (329 atoms): 494 s on one H100.", "LAK transmission in our DFT code (329 atoms): 750 s on one H100.", "PBEsol+SOC transmission in our DFT code, 3 runs (82 to 329 atoms): 127 to 6,193 s each on one H100.", "r²SCAN transmission in our DFT code, 2 runs (82 to 83 atoms): 663 to 721 s each on 32 vCPUs (AMD EPYC, AMD EPYC 9755).", "PBEsol transmission in our DFT code, 2 runs (82 to 83 atoms): 243 to 1,000 s each on 32 vCPUs (AMD EPYC, AMD EPYC 9755).", "LAK transmission in our DFT code, 2 runs (82 to 83 atoms): 1,014 to 2,037 s each on 32 vCPUs (AMD EPYC, Intel Xeon).", "r²SCAN relaxation of a bicrystal and its third vector, in our DFT code, 2 runs (44 to 45 atoms): 36 to 209 s each on 16 vCPUs (AMD EPYC 9755, Intel Xeon)."]}